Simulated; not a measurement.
{"formula": "Ba3MgO", "space_group": "Pm-3m", "property": "surface energy and work function", "of": {"face": "(1 1 1)", "termination": "half a plane of O, with Ba3Mg at 1.61 Å beneath it as cut"}, "method": {"name": "r²SCAN+rVV10 on a slab", "program": "dft", "known_error": "In our r²SCAN tests on four faces of Fe and Ni, work functions were 0.25 to 1.0 eV too low, and Fe's mean surface energy matched measurement; other magnets' are untested."}, "notes": ["The slab was started in the crystal's magnetic order, and no other was tried at the face.", "The surface stress is rough: in our test on one face of a metal, it went from 0.8 to 1.9 N/m with the mesh and the thickness.", "The cut leaves half of one plane on each side, and a face that ends in a whole plane can have very different values.", "The cut breaks 11.2 Ba–Mg (3.92 to 3.96 Å) and 5.6 Ba–O (2.75 to 2.80 Å) bonds per nm², for the two new faces together.", "The slab is bare and stoichiometric. A learned potential (PET-OMat) chose its cut and starting positions, from which r²SCAN+rVV10 relaxed it. A reconstruction may have been missed, and no other thickness was tried."], "caution": "The crystal's structure or ground state is in some doubt; see the notes after the results.", "structure": {"cell": {"a": 5.569}, "sites": [["Ba", "3c", 0, 0.5, 0.5], ["Mg", "1a", 0, 0, 0], ["O", "1b", 0.5, 0.5, 0.5]], "relaxed_in": "r²SCAN+rVV10", "starting_structure": "a calculated one from the Alexandria database", "slab": {"atoms": 40, "thickness_A": 12.9, "surface_cell": {"a": 7.93, "b": 13.55, "gamma": 90.0}}}, "values": {"surface_energy_J_per_m2": 0.57, "work_function_eV": 2.88, "tensile_surface_stress_averaged_over_directions_N_per_m": -0.4, "outer_atoms_move_out_from_slab_middle_A": {"O": -0.68}}, "ground_state": {"method": "r²SCAN+rVV10", "program": "dft", "energy_above_hull_meV_per_atom": 51, "magnetic_order": "antiferromagnetic"}, "notes_on_the_results": {"notes": ["Another cut of this face gives 0.6 J/m², as the mean of its two sides.", "The remaining notes are on the crystal's structure and ground state.", "Only some starts reach its moments, and DFT often gives such a metal moments that the real one lacks, so this one's may not be real.", "In its magnetic order, a distortion strains the crystal by up to 1.4%, which is averaged out in the structure that is given."]}, "run_times": {"this_property": ["The learned potential PET-OMat, first guess at the structure, which DFT may not use (10 atoms): 14 s on 4 vCPUs (AMD EPYC).", "The learned potential PET-OMat, screening and relaxations of candidate slabs, 3 runs (at most 96 atoms): from 58 s (1 face) to 4.1 min (7 faces) on 16 vCPUs (AMD EPYC), summing to 6.0 min.", "r²SCAN+rVV10 relaxation in a fixed cell, 5 runs (spin-polarised, cell with vacuum): from 35 s (10 atoms, 49 k-points, 4 steps) to 5.9 min (40 atoms, 15 k-points, 7 steps) on 16 vCPUs (AMD EPYC), summing to 19 min.", "r²SCAN+rVV10 single point, 8 runs (spin-polarised): from 24 s (10 atoms, 600 k-points) to 8.9 min (40 atoms, 28 k-points, cell with vacuum) on 16 vCPUs (AMD EPYC), summing to 24 min.", "Together these used 13 vCPU-hours.", "These runs were for 5 cuts of its faces together."]}}